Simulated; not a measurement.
{"material": "LaOs₂ on 6H-SiC(0001)", "family": "contacts to silicon carbide", "design": {"semiconductor": "6H-SiC", "face": "(0001)", "contact": "LaOs2"}, "name": "LaOs₂ on 6H-SiC(0001)", "semiconductor": "6H-SiC", "semiconductor_face": "(0001)", "contact": "LaOs2", "contact_structure": "relaxed from COD 1537874", "contact_space_group": "Fd-3m", "spin": "none, so any magnetic order is left out", "terminating_element": null, "segregated_element": null, "method": "Periodic cells of alternating semiconductor and contact, each with two interfaces and its own orientation of the contact, which takes the strain. The learned potential PET-MAD chose each cell's endings and arrangement. Our DFT code then relaxed all but the semiconductor's middle in r²SCAN (PAW, 480 eV). A barrier joins r²SCAN's Fermi level to the bulk's HSE06 band edges through the electrostatic potential in that middle, with spin–orbit coupling in the valence edge. It is the named face's, and the interface energy is the mean of that face's and the opposite one's. The interface energy is against the bulk semiconductor and the strained contact, whose strain energy is the learned potential's, at the chemical potentials given, which are in the middle of any range that is left free, and against the pure element for any added atoms. That with no reservoir has each cell at the potentials that favour it least, of those that the two crystals allow. A relaxation has settled once its forces are under 0.12 eV/Å and the next step promises under 0.03 eV, or once they are under 0.35 eV/Å and two steps have gained under 0.03 eV.", "check_against_measurements": {"summary": "This method failed its comparison with measurements on such contacts. Against 8 published barriers of cleanly laid or reacted contacts on bare 6H-SiC, it was 0.39 eV off (root mean square), and 0.18 eV too high on average. Seven more, on oxygen-covered 3C-SiC, were 0.71 eV too low. Over all 15, the difference between two contacts was 0.51 eV off, which is worse than the 0.41 eV of predicting none, and had the right sign in only 12 of 23 pairs that differ by 0.2 eV or more. Most compounds, and interface energies, are unchecked. The calculated gaps are 0.11 to 0.14 eV under the measured ones in Hara's thesis (Kyoto University). So these values are this method's, and aren't known to be a real contact's.", "properties": {}}, "notes": ["on this polar face the barrier is rough, as the potential's slope in the semiconductor's middle is followed in a straight line to the face", "every interface is clean and at 0 K; the search lets the outer 3 to 4 Å of each crystal mix, which for a reactive metal can take up most or all of the contact, as that may be only 11 Å thick", "the search is short and can miss the lowest arrangement, and the barriers have no image lowering or band bending", "the k-mesh is shifted to leave out the zone's centre, so states at a band's very edge aren't sampled; a negative barrier means that the Fermi level lies in the band, and its size is rough", "VASP supplied the band edges' small steps from the k-mesh to the true extrema, and the spin–orbit shift", "the search could add or remove outer atoms, so the element that meets the contact needn't be the one that usually ends this face"], "caution": "Some of these results are doubtful; see the notes after them.", "electron_barrier_eV": 0.4, "hole_barrier_eV": 2.51, "hse06_band_gap_eV": 2.91, "interface_energy_J_per_m2": 1.39, "interface_energy_with_no_reservoir_J_per_m2": 1.98, "values_are": "means over the cells", "cells_without_a_result": 0, "barrier_standard_error_eV": 0.27, "barrier_standard_error_is": "from the 0.27 eV by which such a contact's cells usually scatter", "chemical_potentials_against_the_elements_eV": {"Si": -0.36, "C": -0.36, "La": -0.05, "Os": -0.02}, "cells": [{"contact_face": "(111)", "contact_strains_percent": [-2.4, -2.4], "area_angstrom2": 24.6, "formula": "C24La6Os11Si29", "electron_barrier_eV": 0.4, "hole_barrier_eV": 2.51, "interface_energy_J_per_m2": 1.39, "rough_electron_barrier_at_the_opposite_face_eV": 2.32, "k_mesh": [6, 6, 1], "largest_force_eV_per_angstrom": 0.095, "relaxation_settled": true, "thickest_mixed_layer_angstrom": 3.2, "contact_atoms": 17, "contact_atoms_over_3.6_angstrom_from_the_semiconductors": 6, "structure_from_the_learned_potential": {"lattice_angstrom": [[0.0, 5.329, 0.0], [-4.615, -2.664, 0.0], [-2.07, -1.923, 36.958]], "species": ["La", "Os", "La", "Si", "Os", "Os", "Si", "Si", "La", "Si", "C", "C", "C", "Si", "Si", "Si", "C", "C", "C", "Si", "Si", "Si", "C", "C", "C", "Si", "Si", "Si", "C", "C", "C", "Si", "Si", "Si", "C", "C", "C", "Si", "Si", "Si", "C", "C", "C", "Si", "Si", "Si", "C", "C", "C", "Si", "Si", "Si", "C", "C", "C", "Si", "Si", "Si", "Os", "La", "Si", "Os", "Os", "Os", "La", "Os", "La", "Os", "Os", "Os"], "cartesian_positions_angstrom": [[-4.099, 1.923, -15.881], [-2.538, -0.698, -15.343], [-1.001, 1.981, -14.662], [-3.197, -1.803, -13.264], [-0.9, 4.712, -12.96], [-3.314, 0.763, -12.831], [-1.564, 0.916, -11.24], [-0.41, 3.122, -11.225], [-3.237, -1.823, -10.143], [-0.823, 4.702, -9.519], [-4.605, -0.917, -7.853], [-3.108, 1.8, -7.845], [-1.549, -0.899, -7.846], [-3.12, 0.035, -7.298], [-1.53, 2.606, -7.298], [-4.576, -2.633, -7.183], [-3.073, -0.001, -5.356], [-0.007, -0.004, -5.302], [-1.54, 2.666, -5.355], [-0.0, 1.783, -4.732], [-1.547, 4.435, -4.73], [-3.071, 1.772, -4.732], [0.0, 1.776, -2.831], [-1.538, 4.441, -2.831], [-3.077, 1.776, -2.831], [-1.538, 0.888, -2.204], [-3.077, -1.776, -2.204], [0.0, 3.553, -2.204], [-1.538, 0.888, -0.317], [-3.077, -1.776, -0.317], [0.0, 3.553, -0.317], [-3.077, 0.0, 0.314], [0.0, 0.0, 0.314], [-1.538, 2.664, 0.314], [-3.077, 0.0, 2.206], [0.0, 0.0, 2.206], [-1.538, 2.664, 2.206], [-1.538, 0.888, 2.831], [-3.077, -1.776, 2.831], [0.0, 3.553, 2.831], [-1.539, 0.89, 4.728], [-3.075, -1.774, 4.728], [0.0, 3.552, 4.728], [-0.0, 1.774, 5.345], [-1.535, 4.443, 5.344], [-3.079, 1.78, 5.344], [-4.616, -0.894, 7.247], [-3.081, 1.78, 7.246], [-1.533, 4.443, 7.247], [-1.539, 2.664, 7.847], [-3.077, 0.001, 7.851], [-4.615, 2.665, 7.888], [-1.543, 2.664, 9.724], [-3.08, 0.001, 9.747], [-4.619, 2.666, 9.85], [-1.581, 4.416, 10.385], [-3.041, 1.755, 10.393], [-4.618, -0.84, 10.392], [-1.534, 2.664, 12.061], [-0.028, 5.317, 12.931], [-3.126, -0.03, 12.92], [-2.291, 1.397, 14.691], [-0.085, 2.652, 14.773], [-2.314, 3.941, 14.775], [-0.051, 5.284, 16.426], [-3.139, -0.07, 16.892], [-1.606, 2.598, 17.619], [-3.751, -1.113, 19.226], [-3.937, 1.419, 19.396], [-1.488, -0.007, 19.355]]}, "structure_relaxed_in_r2scan": {"lattice_angstrom": [[0.0, 5.329, 0.0], [-4.615, -2.664, 0.0], [-2.098, -1.838, 37.074]], "species": ["La", "Os", "La", "Si", "Os", "Os", "Si", "Si", "La", "Si", "C", "C", "C", "Si", "Si", "Si", "C", "C", "C", "Si", "Si", "Si", "C", "C", "C", "Si", "Si", "Si", "C", "C", "C", "Si", "Si", "Si", "C", "C", "C", "Si", "Si", "Si", "C", "C", "C", "Si", "Si", "Si", "C", "C", "C", "Si", "Si", "Si", "C", "C", "C", "Si", "Si", "Si", "Os", "La", "Si", "Os", "Os", "Os", "La", "Os", "La", "Os", "Os", "Os"], "cartesian_positions_angstrom": [[-3.973, 1.997, -15.945], [-2.397, -0.605, -15.315], [-0.922, 2.081, -14.698], [-3.226, -1.811, -13.258], [-0.718, 4.825, -13.103], [-3.244, 0.583, -12.82], [-1.479, 0.818, -11.285], [-0.532, 3.104, -11.415], [-3.288, -1.595, -10.03], [-0.638, 4.51, -9.522], [-4.604, -0.909, -7.852], [-3.124, 1.795, -7.873], [-1.527, -0.901, -7.882], [-3.114, 0.031, -7.276], [-1.528, 2.613, -7.298], [-4.592, -2.629, -7.176], [-3.067, 0.002, -5.356], [-0.005, -0.001, -5.303], [-1.544, 2.663, -5.361], [-0.002, 1.785, -4.732], [-1.544, 4.435, -4.728], [-3.071, 1.773, -4.726], [0.0, 1.776, -2.831], [-1.538, 4.441, -2.831], [-3.077, 1.776, -2.831], [-1.538, 0.888, -2.204], [-3.077, -1.776, -2.204], [0.0, 3.553, -2.204], [-1.538, 0.888, -0.317], [-3.077, -1.776, -0.317], [0.0, 3.553, -0.317], [-3.077, 0.0, 0.314], [0.0, 0.0, 0.314], [-1.538, 2.664, 0.314], [-3.077, 0.0, 2.206], [0.0, 0.0, 2.206], [-1.538, 2.664, 2.206], [-1.538, 0.888, 2.831], [-3.077, -1.776, 2.831], [0.0, 3.553, 2.831], [-1.539, 0.889, 4.729], [-3.075, -1.775, 4.729], [0.001, 3.551, 4.728], [-0.001, 1.773, 5.346], [-1.534, 4.442, 5.345], [-3.079, 1.779, 5.345], [-4.619, -0.89, 7.247], [-3.08, 1.784, 7.246], [-1.534, 4.444, 7.247], [-1.54, 2.667, 7.854], [-3.078, 0.002, 7.856], [-4.616, 2.668, 7.893], [-1.533, 2.661, 9.733], [-3.072, -0.002, 9.741], [-4.61, 2.662, 9.84], [-1.569, 4.426, 10.397], [-3.044, 1.75, 10.396], [-4.601, -0.856, 10.404], [-1.546, 2.668, 12.02], [0.012, 5.323, 13.002], [-3.046, -0.01, 12.898], [-2.301, 1.301, 14.789], [-0.067, 2.665, 14.722], [-2.253, 3.935, 14.746], [0.067, 5.343, 16.486], [-2.983, 0.012, 16.966], [-1.465, 2.697, 17.672], [-3.885, -1.415, 19.492], [-3.811, 1.39, 19.41], [-1.677, 0.082, 19.332]]}}], "notes_on_the_results": {"notes": ["in its cell the two crystals have mixed, so the interface isn't abrupt: the barrier there is that of the mixed layer found, and not of the contact's own crystal and face, and the interface energy includes the heat of that reaction, as far as this thin cell and short search let it go", "the search could add or remove atoms at the chemical potentials given, as if from a reservoir, and the interface energy includes what that gained; had the two crystals been their only source, with pure elements left over, the same cells would give 1.98 J/m², or less if those elements reacted in turn"]}, "run_times": ["structure search with the learned potential PET-MAD (70 atoms): 329 s on 16 vCPUs (AMD EPYC).", "r²SCAN relaxation in our DFT code (70 atoms): 233 s on 16 vCPUs (AMD EPYC).", "r²SCAN single point in our DFT code (70 atoms): 105 s on 16 vCPUs (AMD EPYC)."]}